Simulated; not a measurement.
{"formula": "Pb4TiO6", "space_group": "Cc", "property": "vacancy", "of": {"defect": "Pb vacancy", "charge": 0}, "method": {"name": "r²SCAN supercell, relaxed in a fixed cell", "program": "dft", "known_error": "In 25 pure metals the vacancy's energy was 0.3 eV from the measured one on average and up to 1.1 eV off, and five vacancies other than O's in compounds with a gap were 0.2 to 1.1 eV too low; no alloy or metallic compound was checked, and of magnetic compounds only two oxides, whose O vacancies were 0.3 and 0.9 eV too high."}, "notes": ["Only the neutral defect was calculated, though in a crystal with a gap a charged one may cost less.", "An element's sites are numbered in the order in which the structure lists them.", "The values leave out spin–orbit coupling.", "The remaining notes are on the crystal's structure and ground state.", "The gap in r²SCAN is typically 20 to 30% too narrow, by our tests.", "With spin–orbit coupling a gap in r²SCAN is usually too narrow, so it needn't be nearer the real one than the gap without."], "structure": {"cell": {"a": 10.352, "b": 6.682, "c": 12.624, "beta": 106.59}, "sites": [["Pb", "4a", 0, 0.1479, 0], ["Pb", "4a", 0.0874, 0.3213, 0.3083], ["Pb", "4a", 0.2332, 0.2401, 0.6434], ["Pb", "4a", 0.3548, 0.1633, 0.9696], ["Ti", "4a", 0.3621, 0.2651, 0.2277], ["O", "4a", 0.0042, 0.3694, 0.8143], ["O", "4a", 0.073, 0.2791, 0.4838], ["O", "4a", 0.2187, 0.1066, 0.1679], ["O", "4a", 0.3084, 0.4192, 0.329], ["O", "4a", 0.3952, 0.4001, 0.1093], ["O", "4a", 0.3936, 0.1208, 0.5697]], "relaxed_in": "r²SCAN", "starting_structure": "a calculated one from the Alexandria database"}, "values": {"formation_energy_with_its_atom_put_in_its_element_eV": null, "element_as": null, "change_of_net_moment_muB": null}, "ground_state": {"method": "r²SCAN", "program": "dft", "energy_above_hull_meV_per_atom": 101, "magnetic_order": "none"}, "notes_on_the_results": {"notes": ["Its energy isn't settled. Of the 39 atoms over 5.1 Å away, it moves 29 by more than the 0.5 Å that is allowed. The largest such move is O's 1.82 Å, so the supercell may be too small for it, or the crystal unstable. The crystal itself has a lower form, into which the defect lets it relax. With the atom put back, the supercell of 66 atoms relaxes to 13 meV per atom under the crystal, or 0.87 eV in all. There O has moved furthest, by 1.75 Å, and to within 0.1 Å the space group is P1. In a supercell of 66 atoms that repeats every 10.4 Å, the calculation gave 2.78 eV for the vacancy on Pb1, against fcc Pb (space group Fm-3m). The vacancy is set against the supercell relaxed without it, which lies 0.87 eV under the undistorted crystal. A lone vacancy's energy in this crystal may be very different, so nothing here counts as a value. A learned potential (PET-OMat) gave DFT its first guess. 11 further starting structures for DFT, on three of the sites, had a new bond between two of the vacancy's anions. Those gave no clearly lower form."]}, "run_times": {"this_property": ["The learned potential PET-OMat, relaxations of a supercell with a vacancy (65 atoms, 4 defect positions): 4.5 min on 16 vCPUs (AMD EPYC).", "r²SCAN relaxation in a fixed cell, 23 runs (5 k-points): from 64 s (65 atoms, 13 steps) to 3.5 min (65 atoms, 50 steps) on 16 vCPUs, summing to 39 min.", "r²SCAN single point, 50 runs: from 18 s to 48 s (both of those: 65 atoms, 5 k-points, spin-polarised) on 16 vCPUs, summing to 26 min.", "r²SCAN single point, 2 runs (22 atoms): 16 s (15 k-points) and 41 s (54 k-points) on 4 vCPUs (AMD EPYC).", "Together these used 19 vCPU-hours.", "Its runs, timed or not, include those on the perfect crystal, but not any shared ones behind its element's energy."]}}